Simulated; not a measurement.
{"formula": "Co3InSn2", "space_group": "P6/mmm", "property": "magnetocrystalline anisotropy and orbital moments", "method": {"name": "r²SCAN with spin–orbit coupling, in the projected form, by second variation, summed by tetrahedra, without the spins' canting", "program": "dft", "known_error": "On 20 ferromagnetic metals in our tests, given their measured structures and orders, it had the measured easy direction for 16 and the anisotropy constant within a factor of two for 10, but another order can reverse its sign. r²SCAN has no unique form for spins that can tilt. On 60 random magnets with small cells, in the DFT code but with smearing, older PAW data and coarser k-meshes, the spin–orbit part in its multicollinear form, which we trust less, differed from the projected form's by a median of 21%, and had the other sign for 6."}, "notes": ["The anisotropy is for 0 K, and includes the dipolar energy. We haven't tested the orbital moments against measurements.", "The remaining notes are on the crystal's structure and ground state.", "r²SCAN puts the magnetic metals Cr, Fe and Co too low in energy beside many of their compounds, so one that has been made can seem unstable, most of all where that element is among its competing phases. r²SCAN puts grey tin, the reference for Sn, about 0.1 eV per atom too far below white tin, the metal (against the real difference in Mehl et al., arXiv:2010.07168). So a metal's formation energy can be about 0.1 eV too high for each Sn atom, as our fit to measured intermetallics also finds, with a wide scatter. That changes its energy above the hull only where elemental Sn is a competing phase.", "r²SCAN can give a metal moments that are too large, or that the real one lacks, and can choose the wrong order."], "caution": "The crystal's structure or ground state is in some doubt; see the notes after the results.", "values": {"anisotropy_constant_MJ_per_m3": 1.04, "anisotropy_energy_meV_per_magnetic_atom": 0.22, "easy_axis": "b", "hard_axis": "c", "direction_is_clear_of_the_k_point_error": true, "orbital_moments_μB": {"spins along b": {"Co": 0.075, "In": -0.009}, "spins along [210]": {"Co": 0.067, "In": 0.004}}}, "structure": {"cell": {"a": 5.305, "c": 4.227}, "sites": [["Co", "3f", 0.5, 0, 0], ["In", "1a", 0, 0, 0], ["Sn", "2d", "1/3", "2/3", 0.5]], "relaxed_in": "r²SCAN", "starting_structure": "a calculated one, made by putting other elements into a structure from the Materials Project or the Crystallography Open Database and relaxing it with the learned potential PET-OMat"}, "ground_state": {"method": "r²SCAN", "program": "dft", "energy_above_hull_meV_per_atom": 34, "magnetic_order": "antiferromagnetic"}, "notes_on_the_results": {"notes": ["In the calculated order, spins are opposed in 2/3 of the Co–Co pairs at 2.65 Å. The real crystal's pattern can be another.", "Spin–orbit coupling is added to the collinear state by second variation. In r²SCAN the spin moments within atomic spheres are Co ±1.20 and ±1.10 μB.", "The easiest direction is b. Spins along [210] cost 0.223 meV per magnetic atom more, and along c, the hardest, 0.289. The barrier between the first two is K = 1.04 MJ/m³, to within about 0.01 from the k-points and how they are summed. The order has less symmetry than the crystal, and these directions are for one of its domains.", "In meV per magnetic atom, the energy along [210] less that along b is made of +0.210 from spin–orbit coupling in second variation with smearing, +0.003 from removing the smearing and +0.011 from the dipolar fields between the atoms (without a sample's shape). Half the change in each element's spin–orbit energy is Co +0.123, In −0.004, Sn +0.084. That splits what two elements cause together equally between them, and would add up to the first part if second order were exact.", "Orbital moments are means over a site's atoms, projected on orthogonalised (Löwdin) atomic orbitals, in second variation, and positive where parallel to the atom's spin.", "The dipolar part is summed over the spin density of the run without spin–orbit coupling. It leaves out each atom's field on itself, taking an atom to be all the points that lie nearest to it.", "In its projected form, r²SCAN sees the spin density only along the direction that is being tested, so a tilt of the spins away from that direction has no exchange field. Symmetry lets the spins cant when they lie along some of these directions. The projected form leaves out the energy of that canting, which can exceed the whole anisotropy, and reverse its sign.", "The finest k-mesh has 1,960 points. The directions' energies are summed on it by tetrahedra, which have no smearing but converge more slowly with the k-mesh. The density, the spin and orbital moments and the elements' shares have a Gaussian smearing of 0.1 eV. The PAW data and the cutoff, of 561 eV, are the defaults of the DFT code.", "The remaining notes are on the crystal's structure and ground state.", "In its magnetic order, a distortion strains the crystal by up to 1.4% and shifts atoms by up to 0.02 Å, which is averaged out in the structure that is given."]}, "run_times": {"this_property": ["r²SCAN single point (12 atoms, 245 k-points, spin-polarised): 29 s on 8 vCPUs (Intel Xeon).", "NumPy and SciPy, dipolar sum over the spin density: 5 s on 8 vCPUs (Intel Xeon).", "r²SCAN single point with force-theorem magnetic anisotropy, continued from the converged state (12 atoms, 245 k-points, 1,960-point k-mesh for the non-self-consistent bands, spin-polarised): 7.0 min on 8 vCPUs (Intel Xeon).", "Together these used 61 vCPU-minutes."]}}